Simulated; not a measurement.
{"formula": "Ca4Ta2O9", "space_group": "Pbcn", "property": "orbital make-up of the electronic states", "method": {"name": "r²SCAN, with Löwdin's projections of the states", "program": "our DFT code", "known_error": "In our tests on 61 crystals, our DFT code and VASP agreed within 0.05 eV on a centre and 1 point on a share nine times in ten, but another choice of orbitals often changes a share by 10 to 60% of itself, and typically moves a centre by 0.1 eV, or by 0.3 for an early metal's d and 0.7 for a metal's p."}, "notes": ["Our DFT code projects the states on free atoms' orbitals, made orthogonal by Löwdin's method, and our own script averages over energy, so counts and shares are approximate.", "A shell's centre is the mean energy of the middle 80% of its filled states, over all its element's atoms, and its marks are the means around their 10% and 90% points. Its count includes its share of the bonds, so a formally empty shell has one too.", "What a shell has below the lowest energy that is counted, as in the 2s bands of N, O and F, is left out, so its count can be short.", "Energies are from the valence-band top, and states are counted down to −12 eV. A shell may have gaps between its marks, so its centre is a mean and needn't be a level. Weight in a distant band can pull a mark far out, and the centre too.", "The shares of the highest filled and the lowest empty state are means over any states that are degenerate with them. Those within 0.3 eV can differ, since a flatter band nearby can outweigh that state.", "The rest of the states lies in shells that aren't named, such as most elements' outer s, or in no orbital, as between the atoms. Most metals' empty p shells aren't projected on, so their neighbours' counts and shares take in part of that weight.", "The empty d shell of Ca is projected on for the shares, and not for the counts.", "The d shell of Ca is wide enough to take in part of the neighbours' states, so its weight in the filled states can be too high.", "These states are calculated without spin–orbit coupling, which would split Ta 5d.", "The remaining notes are on the crystal's structure and ground state.", "In a wide-gap oxide of Ti, V, Nb, Ta, Mo or W, the gap in r²SCAN is typically 0 to 15% below the measured edge of absorption, by our tests."], "caution": "The crystal's structure or ground state is in some doubt; see the notes after the results.", "structure": {"cell": {"a": 9.781, "b": 5.646, "c": 14.717}, "sites": [["Ca", "8d", 0.1646, -0.0005, 0.2046], ["Ca", "8d", 0.1639, 0.0062, 0.4879], ["Ta", "8d", 0.0038, 0.5024, 0.8536], ["O", "4c", 0, 0.7556, 0.25], ["O", "8d", 0.0145, 0.1885, 0.0929], ["O", "8d", 0.1311, 0.3686, 0.2541], ["O", "8d", 0.1455, 0.3568, 0.9179], ["O", "8d", 0.1586, 0.3393, 0.5986]], "relaxed_in": "r²SCAN", "starting_structure": "a calculated one from the Materials Project"}, "values": {"filled_shells": {"Ta 5d": {"electrons_per_atom": 2.4, "centre_eV": -3.12, "lower_mark_eV": -3.8, "upper_mark_eV": -1.9}, "O 2p": {"electrons_per_atom": 5.1, "centre_eV": -1.71, "lower_mark_eV": -3.6, "upper_mark_eV": -0.3}}, "shares_within_0.3_eV_of_the_valence_band_top_percent": {"O 2p": 94, "Ca 3d": 4, "the rest": 2}, "shares_within_0.3_eV_of_the_conduction_band_bottom_percent": {"Ta 5d": 64, "O 2p": 17, "Ca 3d": 15, "the rest": 5}, "shares_of_the_highest_filled_state_percent": {"O 2p": 95, "Ca 3d": 3, "the rest": 2}, "shares_of_the_lowest_empty_state_percent": {"Ta 5d": 51, "O 2p": 16, "Ca 3d": 13, "the rest": 21}}, "ground_state": {"method": "r²SCAN", "program": "our DFT code", "energy_above_hull_meV_per_atom": 57, "magnetic_order": "none"}, "notes_on_the_results": {"notes": ["The remaining notes are on the crystal's structure and ground state.", "The crystal lies 57 meV per atom above another structure of this formula, one from the Materials Project in space group P2_1/c."]}, "run_times": {"this_property": ["Our DFT code, r²SCAN single point with density of states, 2 runs (60 atoms, 45 k-points, 240-point k-mesh for the density of states): 1.9 min each on 16 vCPUs (AMD EPYC).", "Of these, the runs added for the analysis of the shells (methods run: r²SCAN) used 30 vCPU-minutes.", "Of these, the runs added for the analysis of the band edges (methods run: r²SCAN) used 30 vCPU-minutes.", "A calculation may also rest on runs that weren't added for it."]}}